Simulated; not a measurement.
{"formula": "VRh", "space_group": "P4/mmm", "property": "surface energy and work function", "of": {"face": "(1 0 0)", "terminations": ["V, with Rh at 1.36 Å beneath it as cut", "Rh, with V at 1.36 Å beneath it as cut"]}, "method": {"name": "r²SCAN on a slab", "program": "dft", "known_error": "In our r²SCAN tests, work functions were 0.2 eV too low on average and up to 0.7 (37 faces of 16 crystals), and five elements' mean surface energies within 21% of measurement; compounds' are untested."}, "notes": ["The surface stress is rough: in our test on one face of a metal, it went from 0.8 to 1.9 N/m with the mesh and the thickness.", "The cut breaks 40.6 V–Rh (2.64 Å), 10.1 Rh–Rh (2.72 Å) and 10.1 V–V (2.72 Å) bonds per nm², for the two new faces together.", "The slab's two sides differ, so its energy and stress are their means, and any pair of numbers is in the order of the terminations.", "The slab is bare and stoichiometric. A learned potential (PET-OMat) chose its cut and starting positions, from which r²SCAN relaxed it, with its middle held. A reconstruction may have been missed, and no other thickness was tried.", "The remaining notes are on the crystal's structure and ground state.", "A real form can lie above another if it is made at high pressure or temperature. DFT can also misrank two forms, as r²SCAN puts rutile above anatase, and hcp Co above bcc."], "values": {"mean_surface_energy_J_per_m2": 2.69, "work_function_eV": [3.84, 4.13], "mean_tensile_surface_stress_averaged_over_directions_N_per_m": 0.2, "outer_atoms_move_out_from_slab_middle_A": [{"V": -0.29}, {"Rh": -0.12}]}, "structure": {"cell": {"a": 2.718, "c": 3.628}, "sites": [["V", "1a", 0, 0, 0], ["Rh", "1d", 0.5, 0.5, 0.5]], "relaxed_in": "r²SCAN", "starting_structure": "a measured one from the Crystallography Open Database", "slab": {"atoms": 12, "thickness_A": 16.3, "surface_cell": {"a": 2.72, "b": 3.63, "gamma": 90.0}}}, "ground_state": {"method": "r²SCAN", "program": "dft", "energy_above_hull_meV_per_atom": 43, "magnetic_order": "none"}, "notes_on_the_results": {"notes": ["Another cut of this face gives 2.7 J/m².", "The remaining notes are on the crystal's structure and ground state.", "The crystal lies 43 meV per atom above another structure of this formula, one from the Materials Project in space group Cmmm."]}, "run_times": {"this_property": ["The learned potential PET-OMat, first guess at the structure, which DFT may not use (2 atoms): 7 s on 4 vCPUs (AMD EPYC).", "The learned potential PET-OMat, screening and relaxations of candidate slabs, 3 runs (at most 112 atoms): from 16 s (1 face) to 77 s (12 faces) on 16 vCPUs (AMD EPYC), summing to 1.9 min.", "r²SCAN relaxation in a fixed cell, 4 runs (cell with vacuum): from 15 s (14 atoms, 112 k-points, 4 steps) to 26 s (24 atoms, 70 k-points, 4 steps) on 16 vCPUs (AMD EPYC), summing to 85 s.", "r²SCAN relaxation in a fixed cell (8 atoms, 196 k-points, cell with vacuum, 6 steps): 17 s on 4 vCPUs (AMD EPYC).", "r²SCAN single point, 4 runs (cell with vacuum): from 18 s (12 atoms, 300 k-points) to 40 s (24 atoms, 160 k-points) on 16 vCPUs, summing to 97 s.", "r²SCAN single point, 6 runs: from 7 s to 14 s (both of those: 2 atoms, 7,200 k-points) on 4 vCPUs (AMD EPYC), summing to 65 s.", "Together these used 85 vCPU-minutes.", "These runs were for 5 cuts of its faces together."]}}